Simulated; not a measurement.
{"formula": "Sr2PtRhO6", "space_group": "C2/m", "property": "magnetic ordering temperature, exchange couplings and magnons", "method": {"name": "r²SCAN fit to collinear orders' energies, with a classical Monte Carlo", "program": "The DFT code and UppASD 6.0.2", "known_error": "On insulators in our tests, it came within a quarter of the measured ordering temperature for 8 of 17, and was mostly too high."}, "notes": ["These values belong to the calculated collinear order, which may well not be the real one, and another order would have others.", "The couplings are from the energies of collinear orders, with the relaxed crystal held. 18 runs were made, in cells of up to 40 atoms. The k-meshes have 36 to 90 points.", "The Curie–Weiss temperature is much rougher than an ordering temperature, and can have the wrong sign where couplings compete.", "A coupling's neighbours are the number of such pairs that an atom of its first site has, on average.", "With the same couplings, quantum spins S would have mean-field and Curie–Weiss temperatures (S + 1)/S times as large as these classical ones.", "The values leave out spin–orbit coupling.", "The remaining notes are on the crystal's structure and ground state.", "The magnetic orders were compared without spin–orbit coupling, which is strong on Rh, and can change which is lowest.", "r²SCAN can choose the wrong magnetic order, or give one to a crystal that really has none."], "caution": "Some of these results are doubtful; see the notes after them.", "structure": {"cell": {"a": 9.729, "b": 5.459, "c": 5.666, "beta": 124.87}, "sites": [["Sr", "4i", 0.2501, 0, 0.745], ["Pt", "2a", 0, 0, 0], ["Rh", "2d", 0, 0.5, 0.5], ["O", "4i", 0.2494, 0, 0.1657], ["O", "8j", 0.0504, 0.2482, 0.3058]], "relaxed_in": "r²SCAN", "starting_structure": "a calculated one from the Alexandria database"}, "values": {"neel_temperature_K": 25, "mean_field_temperature_K": 45, "curie_weiss_temperature_K": -22, "model_keeps_the_order": true, "magnon_bandwidth_meV": 29, "fastest_magnon_speed_km_per_s": 16, "mean_spins_with_what_they_induce_μB": {"Rh": 1.0}, "chief_couplings": [{"pair": "Rh–Rh", "distance_Å": 5.46, "neighbours": 2, "spins": "parallel", "J_meV": 1.49}, {"pair": "Rh–Rh", "distance_Å": 7.87, "neighbours": 4, "spins": "opposed", "J_meV": -2.14}]}, "ground_state": {"method": "r²SCAN", "program": "dft", "energy_above_hull_meV_per_atom": 51, "magnetic_order": "antiferromagnetic"}, "notes_on_the_results": {"notes": ["They are fitted to E = −Σ J e·e over pairs of unit vectors, so a positive J favours parallel spins. There are 6 couplings, out to 8.0 Å, which take in those of longer bonds. Of the couplings, 4 are too small to tell from none, and taken as none. The fit misses the energies by 0.62 meV per spin, where those energies span 12 meV per spin. So large a misfit could hide weak couplings that matter, so the results are rough.", "All of one atom's couplings add up to: Rh +11.5 meV. In such a sum each counts as positive where it favours this order. In the model, parallel spins lie 8.6 meV per spin above this order, with the structure held.", "In the model this order is stable against every small turn, so no spiral, canting or other order lies lower.", "In one direction its order has next to no stiffness, since its layers or chains are hardly coupled or since couplings cancel, and a lone layer or chain of such spins never quite orders. So the Monte Carlo's figure is only an estimate: the temperature at which the order spreads across the finite sample that was simulated, or across one of its layers. Whether and where the real crystal orders would depend on its anisotropy and on quantum fluctuations, which are left out.", "The magnons are from linear spin-wave theory without anisotropy. The long waves' speed in the slowest direction couldn't be settled.", "The remaining notes are on the crystal's structure and ground state.", "Without a U, the gap in r²SCAN of a compound with moments on an open d shell can be several times too narrow."]}, "run_times": {"this_property": ["r²SCAN single point, 18 runs (spin-polarised): from 7 s (20 atoms, 81 k-points) to 61 s (40 atoms, 36 k-points) on 16 vCPUs, summing to 7.9 min.", "UppASD, classical Heisenberg Monte Carlo temperature scan with the model's ground state and spin waves (2 spins and 6 couplings per cell, supercells of some thousands of spins): 17 s on 16 vCPUs (Intel Xeon).", "Together these used 2.2 vCPU-hours."]}}